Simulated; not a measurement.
{"formula": "TaN", "space_group": "P-6m2", "property": "dilute substitutional solute", "of": {"solute": "Zr", "on_the_site_of": "Ta"}, "method": {"name": "r²SCAN supercell, relaxed in a fixed cell and corrected for its strain", "program": "dft", "known_error": "In pure non-magnetic metals, plain r²SCAN missed 22 measured heats of solution by 0.13 eV on average and up to 0.5, 32 changes of volume by 0.6 Å³ and up to 3.8, with transition metals' the worst, and 18 bindings with a vacancy by 0.07 eV and up to 0.2, and all three heats at saturation were 0.3 to 0.7 eV too high; no compound was checked."}, "notes": ["One atom of Zr took the place of one of Ta in a supercell of 64 atoms that repeats every 9.7 Å, and the atoms were relaxed in the fixed cell.", "No site between the atoms was calculated. Each relaxation kept its starting symmetry, so a lower form with less would have been missed. Zero-point motion and the entropy of vibrations are left out.", "The values leave out spin–orbit coupling.", "The remaining notes are on the crystal's structure and ground state.", "A real form can lie above another if it is made at high pressure or temperature. DFT can also misrank two forms, as r²SCAN puts rutile above anatase, and hcp Co above bcc."], "structure": {"cell": {"a": 2.936, "c": 2.885}, "sites": [["Ta", "1a", 0, 0, 0], ["N", "1d", "1/3", "2/3", 0.5]], "relaxed_in": "r²SCAN", "starting_structure": "a measured one from the Crystallography Open Database"}, "values": {"replaces": "Ta", "heat_of_solution_from_its_element_eV": -1.73, "chemical_potential_of_the_replaced_atom_for_that_heat_from_its_element_eV": -1.59, "heat_of_solution_at_saturation_eV": 1.09, "change_of_volume_Å3_per_solute_atom": 3.0, "strongest_binding_with_a_neighbouring_vacancy_that_is_not_rare_at_that_chemical_potential_eV": 0.43, "that_vacancy_is_of": "Ta"}, "ground_state": {"method": "r²SCAN", "program": "dft", "energy_above_hull_meV_per_atom": 22, "magnetic_order": "none"}, "notes_on_the_results": {"notes": ["Its heat of solution on Ta is −1.73 eV, counted from ω-Zr (space group P6/mmm, lower in r²SCAN than its usual form), so dissolving it gives off heat. That is for the growth of the host that favours the solute most, with a chemical potential, counted from the element at 0 K, of −1.59 eV for Ta, in equilibrium with solid Ta₃N₅ from the Materials Project. At saturation the heat on Ta is 1.09 eV, with chemical potentials, counted from the elements at 0 K, of −1.66 eV for Zr and −0.43 eV for Ta, in equilibrium with solid ZrN from our own calculations. That heat depends on how stable solid ZrN really is, for which only a predicted structure was used. The higher that is, the less dissolves there. The other elements' sites weren't calculated, and may be cheaper.", "Relaxing moves the nearest atoms: 6 N by 0.05 Å outwards on average. By the cell's stress and the host's bulk modulus, each atom of Zr would swell the crystal by 3.0 Å³, or 28% of a mean atom's volume. The Zr has next to no moment.", "Its binding energy with a vacancy of Ta at 2.94 Å is 0.43 eV, so they attract. There the Zr, which is on Ta, moves 0.06 Å towards the empty site. With other neighbours it is 0.57 eV for N at 2.23 Å and 0.37 eV for Ta at 2.88 Å. Each is counted from the solute and the vacancy in cells of their own, with every cell corrected for its strain. A lone vacancy takes 2.11 eV on Ta and 4.17 eV on N, in the growth for which the heat of solution is given. A kind that takes over 0.3 eV more than the cheapest is rare, and its binding doesn't count.", "The remaining notes are on the crystal's structure and ground state.", "The crystal lies 22 meV per atom above another structure of this formula, a measured one (COD 2106407) in space group P-62m."]}, "run_times": {"this_property": ["Choice of a supercell: 3 s on 16 vCPUs (Intel Xeon).", "r²SCAN single point, 5 runs: from 11 s (2 atoms, 6,912 k-points) to 8.8 min (64 atoms, 6×6×6 k-mesh) on 4 vCPUs (Intel Xeon), summing to 11 min.", "r²SCAN single point, 13 runs (63 atoms): from 62 s (3×3×3 k-mesh, spin-polarised) to 5.0 min (6×6×6 k-mesh, spin-polarised) on 16 vCPUs (AMD EPYC), summing to 30 min.", "r²SCAN relaxation in a fixed cell, 2 runs (64 atoms, 3×3×3 k-mesh): 1.7 min (4 steps) and 1.7 min (5 steps) on 4 vCPUs (AMD EPYC 9R45).", "r²SCAN relaxation in a fixed cell, 11 runs (3×3×3 k-mesh): from 36 s to 98 s (both of those: 64 atoms, 4 steps) on 16 vCPUs (AMD EPYC), summing to 12 min.", "Together these used 12 vCPU-hours.", "Its runs, timed or not, include those on the perfect crystal, but not any shared ones behind its elements' energies and its competing phases."]}}